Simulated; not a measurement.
{"property": "adsorption energy", "adsorbate": "Br2", "adsorbate_name": "bromine", "adsorbate_formula": "Br2", "surface": "bare W(110)", "series": ["Adsorption of the halogens on bare W(110), changing the halogen", "Adsorption of Br2 on the close-packed faces of bare metals, changing the metal", "Adsorption of Br2 on the metals, nitrides and oxides that meet in selective deposition, changing the surface"], "definition": "The energy of the slab with one adsorbate, less those of the relaxed clean slab and the free adsorbate, so that a negative one means binding. It has no zero-point, thermal or spin–orbit term.", "method": "Plane-wave PAW DFT, with a dipole correction and Gaussian smearing of 0.2 eV, extrapolated to none. r²SCAN+rVV10 relaxed the slabs at a cutoff of 570 eV with a Γ-centred 3×3 mesh. rev-vdW-DF2, vdW-DF2 and RPBE each relaxed the lowest structure and its references again, with no search of its own (so a looser form may be lower in it) and with the slab scaled to its own lattice, at 510 eV (570 for vdW-DF2). The free adsorbate is in a box, at Γ with 0.01 eV of smearing. The DFT code's cutoffs are the middle of a smooth edge, and its single points have its search for lower electronic states. The slab's runs have no spin.", "slab": "The slab was cut from the bulk crystal, with 4 atomic layers. The lowest 2 are held at the bulk's places. Its cell has 64 W, and one adsorbate on one side, which is 0.88 per nm².", "search": "The learned potential PET-MAD with D3 and another learned potential proposed poses from 208 starts and 24 further moves. DFT took a few steps in 5 trials, and went on to relax 3. The search was for the whole molecule, and didn't look for its reactions, whose products may lie much lower. Starts were put in contact, so a barrier may lie between the gas and a structure here.", "known_errors": "Against 21 measured energies of atoms, CH₃, CO and NO on late transition metals, most at a higher coverage than ours, r²SCAN+rVV10 failed our check. It missed them by 0.55 eV on average (23% of their mean), always binding too strongly, and changes between like cases by 0.14 eV (38%). The other methods' errors in the energies were 20% in rev-vdW-DF2, 8% in vdW-DF2 and 8% in RPBE. For CO and NO alone r²SCAN+rVV10's error was 51%, and it put CO on another site on 4 of 5 metals where it is measured on top. None of those adsorbates had Br. Against the RPA on its own structures, on Cu, Ru, Mo and TiN, r²SCAN+rVV10 bound molecules more strongly by 0.42 eV on average (44%, in 38 cases), and atoms and radicals by 0.45 eV (12%, in 17). rev-vdW-DF2 did so by 21% and 13%. In 70 random cases, two searches that were at least as thorough as this one differed by over 0.05 eV in five (by up to 1.2 eV, or about 50%), and in a sixth only one of them found a minimum with the molecule whole. So a lower structure is missed in a few per cent or more. In 25 cases, 1.3 to 2 times the area moved the energy by 0.02 eV on average (1%), and 0.19 at most. On ten metallic faces two more held layers moved CO's and O's energies by 0.06 eV on average (2%), and by 0.13 at most.", "outcome": "No start stayed whole when DFT relaxed it, even one that began with no bond to the surface, so there is no value for the whole adsorbate. The rest is for the lowest product of those starts or of the same at other sites, which needn't be the lowest that there is.", "energy_of_that_product_eV": {"r²SCAN+rVV10": -5.88, "rev-vdW-DF2": -5.34, "vdW-DF2": -4.49, "RPBE": -4.46}, "agreement": "The 4 functionals agree on the sign. They span 1.42 eV, or 24% of r²SCAN+rVV10's value.", "in_r²SCAN+rVV10": {"geometry": {"about": "A bond here is a distance within 0.4 Å of the sum of two covalent radii, or 0.3 Å with H.", "binding": "It is split into 2 × Br (bonded to the surface's W). Within the adsorbate 1 Br–Br bond opened.", "bonds_to_the_surface": {"adsorbate Br to surface W": {"ang": [2.64, 2.64, 2.71, 2.71, 2.72, 2.72], "bond_index_ICOBI": [0.36, 0.36, 0.31, 0.31, 0.3, 0.3]}}, "height_of_its_lowest_Br_over_the_outermost_W_ang": 2.1, "largest_move_in_the_slab_but_for_H_ang": {"W": 0.07}, "shortest_distance_to_its_periodic_images_ang": 7.96}, "rVV10's_term_within_the_whole_eV": -0.44, "bader_charges_e": {"net_on_the_adsorbate's_atoms": -1.08, "at_its_closest_bonds_before_and_after": {"adsorbate Br": [0.0, -0.54], "surface W": [-0.06, 0.13]}}, "dipole_of_the_free_adsorbate_debye": 0.0, "work_function_clean_and_covered_eV": [4.99, 4.6], "d_band_centre_of_the_clean_site_from_the_fermi_level_eV": {"W": 0.0}, "structure": {"about": "In Å, from the slab's nearest atom, with z along the outward normal.", "cell_ang": [[10.951, 0.0, 0.0], [-3.65, 10.325, 0.0], [0.0, 0.0, 24.0]], "adsorbate": ["Br 1.33 -0.94 2.07", "Br 3.33 3.45 2.07"], "nearest_atoms_of_the_slab": ["W 0.00 0.00 0.00", "W 4.67 2.51 0.00", "W 3.70 5.16 0.00", "W 0.96 -2.65 0.00", "W 1.85 2.57 -0.02", "W 2.82 -0.06 -0.02", "W 0.92 5.15 -0.03", "W 3.75 -2.64 -0.03", "W -1.79 -2.62 -0.04", "W 6.46 5.13 -0.04"]}}, "as_the_other_functionals_relaxed_it": {"rev-vdW-DF2": {"lattice_longer_by_percent": 0.3, "bond_from_its_Br_to_W_ang": 2.64}, "vdW-DF2": {"lattice_longer_by_percent": 2.7, "bond_from_its_Br_to_W_ang": 2.73}, "RPBE": {"lattice_longer_by_percent": 1.1, "bond_from_its_Br_to_W_ang": 2.67}}, "orbital_levels_from_the_vacuum_eV": {"about": "An empty level within 1.2 eV of the vacuum is left out.", "r²SCAN+rVV10": {"free_adsorbate": {"highest_filled": -7.11, "lowest_empty": -4.46}}}, "runs_below": "They are those on the slab with its adsorbate, and any that ran out of memory. The references' had like inputs, and are left out with their warnings. The first steps were stopped after six on purpose, which the DFT code can call a failure.", "run_times": ["relaxations with a learned potential, and not DFT (66 atoms): 56 s on one shared H100.", "search for poses with the learned potential PET-MAD-S 1.6.0 and D3 (66 atoms): 202 s on 16 vCPUs (AMD EPYC).", "r²SCAN+rVV10 first steps from several poses in the DFT code, 2 runs (66 atoms): 241 to 1,265 s each on 8 vCPUs (AMD EPYC, Intel Xeon).", "r²SCAN+rVV10 relaxation, 2 runs (66 atoms): 198 to 770 s each on 8 vCPUs (AMD EPYC).", "r²SCAN+rVV10 single point (66 atoms): 658 s on 8 vCPUs (AMD EPYC).", "rev-vdW-DF2 relaxation (66 atoms): 248 s on 8 vCPUs (AMD EPYC).", "rev-vdW-DF2 single point (66 atoms): 87 s on 8 vCPUs (AMD EPYC).", "vdW-DF2 relaxation (66 atoms): 276 s on 8 vCPUs (Intel Xeon).", "vdW-DF2 single point (66 atoms): 88 s on 8 vCPUs (AMD EPYC).", "RPBE relaxation (66 atoms): 103 s on 8 vCPUs (AMD EPYC).", "RPBE single point (66 atoms): 58 s on 8 vCPUs (AMD EPYC)."]}